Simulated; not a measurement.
{"formula": "Ge2SiAs3", "space_group": "C2/m", "property": "point defect", "of": {"defect": "Sn on As's site", "site": ["As", "4i", 0.3428, 0, 0.9547]}, "method": {"name": "r²SCAN+rVV10 supercell at one k-point, searched from several starting structures in PBEsol, corrected for its size, and set against HSE06's band edges", "program": "VASP 6.6.1, with our DFT code for the band edges and the permittivity, and pydefect 0.10.1 for the correction", "known_error": "Twenty-four acceptors' levels were 0.26 eV from measured ones on average, and mostly too deep; formation energies were 0.5 eV off for Schottky and Frenkel pairs, nearly all in halides, and a like calculation of neutral oxygen vacancies was 0.8 eV off."}, "notes": ["Only the nearest neighbours are listed, so longer bonds may be left out."], "caution": "Some of these results are doubtful; see the notes after them.", "structure": {"cell": {"a": 16.115, "b": 3.741, "c": 9.607, "beta": 104.11}, "sites": [["Ge", "4i", 0.0685, 0, 0.0895], ["Ge", "4i", 0.2598, 0, 0.7049], ["Si", "4i", 0.371, 0, 0.5799], ["As", "4i", 0.0385, 0, 0.3313], ["As", "4i", 0.3406, 0, 0.3256], ["As", "4i", 0.3428, 0, 0.9547]], "relaxed_in": "r²SCAN+rVV10", "starting_structure": "a calculated one, made by putting other elements into a structure from the Materials Project or the Crystallography Open Database and relaxing it with the learned potential PET-OMat"}, "values": {"host_band_gap_eV": 1.1, "stable_charges": [0, -1], "transition_levels": [{"charges": "0/-1", "above_valence_band_eV": 0.04, "below_conduction_band_eV": 1.06, "kind": "shallow acceptor"}], "formation_energy_with_fermi_level_at_valence_band_top_eV": {"0": 1.22, "-1": 1.25}, "formation_energy_with_fermi_level_in_mid_gap_eV": 0.7, "growth_for_these_energies": {"favours_the_defect": "most", "chemical_potentials_from_elements_at_0_K_eV": {"Sn": -0.07, "As": -0.11}, "in_equilibrium_with": ["elemental Ge", "solid GeAs from the Materials Project", "solid Sn₄As₃ from the Materials Project"]}}, "ground_state": {"method": "r²SCAN+rVV10", "program": "our DFT code", "energy_above_hull_meV_per_atom": 4, "magnetic_order": "none"}, "notes_on_the_results": {"notes": ["Charges from +1 to −1 were calculated, in a supercell of 48 atoms whose images lie 9.8 Å apart. There, at one mean-value k-point, away from Γ, VASP relaxed ten defect structures with PBEsol, and then, with r²SCAN+rVV10, the best at each charge that the defect held. A relaxation stops, often at its first step in the second functional, once it is predicted to gain under 4 meV more in the first or 8 meV in the second, and that gain is counted. One that runs out of steps may have up to 50 meV left. The size correction (after Kumagai and Oba) uses a static permittivity of 10.0 to 13.4 by axis. Of three sites it is on the one that is lowest at a charge of −1, by 0.13 and 0.15 eV in PBEsol. Its other charges were started only there, and on another site its levels may differ.", "Aligned by the mean electrostatic potential, HSE06's valence-band top lies 0.11 eV below r²SCAN+rVV10's, and its conduction-band bottom 0.22 eV above r²SCAN+rVV10's, whose gap is 0.77 eV with the supercell's settings. Unless it is said below, a deep level stays put while those edges move, so its depth changes by that edge's shift.", "The level (0/−1) is shallow: no deeper state of its hole was found by a search that began in PBEsol, and a hydrogen-like model with a calculated band mass of 0.41 free-electron masses binds it by roughly 0.038 eV.", "At a charge of −1, it has 3 Ge at 2.65 Å, where As had 3 Ge at 2.45 Å, and lies 0.4 Å off the site.", "These energies put the crystal 4 meV per atom above its competing phases of other formulas, which is within the functional's error, so it is taken as level with them, which narrows the chemical potentials' range or fixes them.", "With the Fermi level at the valence-band top, the formation energy is 2.00 eV at a charge of +1. By these runs that charge is never stable, and in a larger cell the defect may not keep it.", "The remaining notes are on the crystal's structure and ground state.", "At its size, the gap in r²SCAN+rVV10 is typically 20 to 40% too narrow, by our tests, and can be under half the real one."]}, "run_times": {"this_property": ["Our DFT code, r²SCAN single point, 2 runs (12 atoms): 9 s (36 k-points) and 20 s (144 k-points) on 4 vCPUs (AMD EPYC).", "Our DFT code, r²SCAN single point with band energies (12 atoms, 96 k-points, bands at 140 k-points): 13 s on 16 vCPUs (AMD EPYC).", "Our DFT code, r²SCAN single point with band energies, 2 runs (12 atoms, 96 k-points): 17 s (bands at 14 k-points) and 18 s (bands at 15 k-points) on 4 vCPUs (AMD EPYC).", "Our DFT code, HSE06 single point with band energies (12 atoms, 60 k-points, bands at 6 k-points): 4.5 min on 16 vCPUs (Intel Xeon).", "Our DFT code, r²SCAN single point with band energies (12 atoms, 81 k-points, bands at 4 k-points): 16 s on 4 vCPUs (Intel Xeon).", "Our DFT code, r²SCAN DFPT Γ-point phonons, permittivity and Born charges with their ground state (12 atoms, 96 k-points, 432-point k-mesh for the density and further k-points of its own for the field's response): 5.2 min on 16 vCPUs (Intel Xeon).", "pydefect, finite-size charge corrections, 10 runs: 1 to 3 s each on 4 vCPUs (AMD EPYC), summing to 21 s.", "Its runs, timed or not, include those on the perfect crystal, and any on an element, but not those behind its hull of competing phases."]}}